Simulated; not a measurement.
{"formula": "Rb3Sr2PaS6", "space_group": "C2/m", "property": "effective masses", "method": {"name": "r²SCAN+rVV10 without spin–orbit coupling or phonons, as the bare bands' conductivity masses, averaged over each edge's carriers at 300 K", "program": "Our DFT code and BoltzTraP2 26.3.1"}, "notes": ["A carrier's mass is the harmonic mean over directions.", "The distance to the next band is the least at one k-point, among the states within 0.1 eV of the edge.", "A density-of-states mass gives the effective density of states at 300 K, and can lie under the conductivity mass where a band isn't parabolic.", "Values are capped at 50 mₑ. A heavier mass is only rough, and the interpolation's noise can make it far too light.", "In reality an actinide's 5f bands are much changed by spin–orbit coupling and by correlation, which are left out, so the figures for any edge that is made of them are only a rough guide.", "Coordinates of k are in the reciprocal axes of the conventional cell.", "The remaining notes are on the crystal's structure and ground state.", "Few compounds of Pa have been made, so a missing competing phase is likelier than usual.", "The gap in r²SCAN+rVV10 is typically 20 to 30% too narrow, by our tests.", "With spin–orbit coupling a gap in r²SCAN+rVV10 is usually too narrow, so it needn't be nearer the real one than the gap without."], "caution": "Some of these results are doubtful; see the notes after them.", "values": {"electron_mass_mₑ": "over 50", "electron_masses_by_direction_mₑ": {"along b": "over 50", "at 2° from a": "over 50", "at 2° from the normal to the ab plane": "over 50"}, "electron_density_of_states_mass_mₑ": 21, "effective_density_of_conduction_states_at_300_K_per_cm3": 2.5e+21, "conduction_bottom_at": "zone-boundary point k = (0, 1, 0.5)", "distance_to_the_next_conduction_band_eV": 0.17, "hole_mass_mₑ": 3.0, "hole_masses_by_direction_mₑ": {"along a": 2.0, "along b": 2.4, "normal to the ab plane": 11}, "hole_density_of_states_mass_mₑ": 6.9, "effective_density_of_valence_states_at_300_K_per_cm3": 4.6e+20, "valence_top_at": "zone-boundary point k = (0, 1, 0.5)", "distance_to_the_next_valence_band_eV": 0.07}, "structure": {"cell": {"a": 7.363, "b": 12.728, "c": 7.955, "beta": 107.95}, "sites": [["Rb", "2a", 0, 0, 0], ["Rb", "4g", 0, 0.3261, 0], ["Sr", "4h", 0, 0.166, 0.5], ["Pa", "2d", 0, 0.5, 0.5], ["S", "4i", 0.2674, 0, 0.7009], ["S", "8j", 0.2169, 0.3493, 0.6988]], "relaxed_in": "r²SCAN+rVV10", "starting_structure": "a calculated one from the Alexandria database"}, "ground_state": {"method": "r²SCAN+rVV10", "program": "our DFT code", "energy_above_hull_meV_per_atom": 0, "magnetic_order": "none"}, "repeats": [{"of": "a calculation of effective masses", "report": ["Carrier masses, on the structure that our DFT code relaxed, by BoltzTraP2 on VASP's bands in r²SCAN+rVV10 without spin–orbit coupling, whose gap is 2.39 eV. They are averaged over the carriers in all of a band edge's valleys at 300 K, with one relaxation time. Below, k is in the reciprocal axes of the conventional cell.", "Electrons, whose edge lies at the zone-boundary point k = (0, 1, 0.5): 63 mₑ along b, 65 at 2° from a and 200 at 2° from the normal to the ab plane, with a harmonic mean of 82. Their density-of-states mass, with all bands and valleys, is 21.4 mₑ. At the edge's own wavevector, the next band lies 0.32 eV higher. Among the states within 0.1 eV of the edge, that vertical distance falls to about 0.17 eV.", "Holes, whose edge lies at the zone-boundary point k = (0, 1, 0.5): 2.04 mₑ along a, 2.45 along b and 10.6 normal to the ab plane, with a harmonic mean of 3.02. Their density-of-states mass, with all bands and valleys, is 6.92 mₑ. At the edge's own wavevector, the next band lies 0.29 eV lower. Among the states within 0.1 eV of the edge, that vertical distance falls to about 0.07 eV.", "A mass over 50 mₑ is only rough, and the interpolation's noise can make it far too light.", "Each run chooses its own uniform k-mesh, which here has 160 points, so part of any difference from another run may be the mesh's.", "In reality an actinide's 5f bands are much changed by spin–orbit coupling and by correlation, which are left out, so the figures for any edge that is made of them are only a rough guide."], "run_times": {"this_calculation": ["BoltzTraP2, band interpolation and Boltzmann transport (12 atoms, 12 bands, 529 irreducible k-points): 9 s on 4 vCPUs (AMD EPYC)."]}}], "notes_on_the_results": {"notes": ["Electrons, whose edge lies at the zone-boundary point k = (0, 1, 0.5): 63 mₑ along b, 64 at 2° from a and 200 at 2° from the normal to the ab plane, with a harmonic mean of 82. Their density-of-states mass, with all bands and valleys, is 21.3 mₑ. At the edge's own wavevector, the next band lies 0.31 eV higher. Among the states within 0.1 eV of the edge, that vertical distance falls to about 0.17 eV."], "on_the_method": {"known_error": "We have no test on bands as narrow as its electrons' and holes', whose masses depend strongly on the functional, and whose real carriers often hop as small polarons."}}, "run_times": {"this_property": ["Our DFT code, r²SCAN+rVV10 single point with band energies, 5 runs (12 atoms, 3×3×3 k-mesh): from 7 s (bands at 53 k-points) to 28 s (bands at 320 k-points) on 16 vCPUs (AMD EPYC), summing to 74 s.", "Our DFT code, r²SCAN+rVV10 single point with band energies (12 atoms, 3×3×3 k-mesh, bands at 1 k-point): 10 s on 4 vCPUs (AMD EPYC).", "BoltzTraP2, band interpolation and Boltzmann transport (12 atoms, 12 bands, 534 irreducible k-points): 8 s on 4 vCPUs (AMD EPYC).", "Together these used 21 vCPU-minutes."]}}